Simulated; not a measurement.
{"formula": "Rb2WCl6", "space_group": "C2/m", "property": "surface energy and band edges", "of": {"face": "(1 1 0)", "termination": "RbCl3, with W at 1.39 Å beneath it as cut"}, "method": {"name": "r²SCAN+U+rVV10 (U = 3 eV on W) on a slab, with HSE06 for the band edges that are marked so", "program": "dft", "known_error": "Magnets with a gap are untested, and on ten faces of other crystals ionisation energies were on average 0.8 eV too low in r²SCAN and 0.4 eV off in HSE06, and up to 1.7 and 1.1 too low. No slab in those tests had a U."}, "notes": ["The slab was started in the crystal's magnetic order, and no other was tried at the face.", "The moments are sizes, for each element's outermost atoms, however deep those lie. Each is within a sphere whose radius is about 0.4 of its atom's shortest bond, so a change in that bond at the face changes the value by that alone.", "The cut breaks 14.0 Rb–Cl (3.49 to 3.53 Å) bonds per nm², for the two new faces together.", "The slab is bare and stoichiometric. A learned potential (PET-OMat) chose its cut and starting positions, from which r²SCAN+U+rVV10 relaxed it, with its middle held. A reconstruction may have been missed.", "The values leave out spin–orbit coupling.", "The remaining notes are on the crystal's structure and ground state.", "The magnetic orders were compared without spin–orbit coupling, which is strong on W, and can change which is lowest.", "r²SCAN+U+rVV10 can choose the wrong magnetic order, or give one to a crystal that really has none.", "With a U, an order of the d orbitals can distort a crystal far more than it really does."], "caution": "Some of these results are doubtful; see the notes after them.", "values": {"surface_energy_J_per_m2": 0.16, "ionisation_energy_eV": 6.03, "electron_affinity_eV": 4.39, "ionisation_energy_hse06_eV": 5.69, "electron_affinity_hse06_eV": 4.35, "gap_at_face_eV": 1.64, "tensile_surface_stress_averaged_over_directions_N_per_m": 0.1, "outer_atoms_move_out_from_slab_middle_A": {"Cl": 0.03, "Rb": -0.18}, "moment_within_spheres_of_topmost_atoms_μB": {"W": 1.25}, "their_moment_within_spheres_in_the_crystal_μB": {"W": 1.26}}, "structure": {"cell": {"a": 12.179, "b": 6.978, "c": 6.996, "beta": 124.64}, "sites": [["Rb", "4i", 0.2501, 0, 0.7505], ["W", "2a", 0, 0, 0], ["Cl", "4i", 0.2401, 0, 0.2405], ["Cl", "8j", 0.0001, 0.242, 0.2423]], "relaxed_in": "r²SCAN+U+rVV10 (U = 3 eV on W)", "starting_structure": "a measured one from the Crystallography Open Database", "slab": {"atoms": 54, "thickness_A": 17.2, "surface_cell": {"a": 7.0, "b": 12.21, "gamma": 89.7}}}, "ground_state": {"method": "r²SCAN+U+rVV10", "program": "dft", "energy_above_hull_meV_per_atom": 0, "magnetic_order": "antiferromagnetic"}, "notes_on_the_results": {"notes": ["In HSE06 the crystal and the slab may have their open shells in different states, so its band edges are less sure.", "In the slab's middle, the orbitals that have a U started from the crystal's own filling. Near its faces they went on from a thinner slab's, which had started from that too. The free atoms were slightly shaken. Some or all of the outer W ions ended in another filling than the crystal's. The outer ions' other fillings weren't searched, and one may lie lower.", "The remaining notes are on the crystal's structure and ground state.", "The crystal's structure is within 0.1 Å of space group Fm-3m.", "The crystal's relaxation began in space group Fm-3m with 9 atoms in the primitive cell, and didn't keep that symmetry.", "The spins lie 7.0 Å or more apart and hardly couple, so they would be paramagnetic at all but the lowest temperatures.", "The gap in r²SCAN+U+rVV10 may be too narrow, but a U on Mo or W can also open a gap in a crystal that is really a metal."]}, "run_times": {"this_property": ["The learned potential PET-OMat, first guess at the structure, which DFT may not use (18 atoms): 8 s on 4 vCPUs (AMD EPYC).", "The learned potential PET-OMat, screening and relaxations of candidate slabs, 3 runs (at most 96 atoms): from 76 s (1 face) to 4.4 min (12 faces) on 16 vCPUs (AMD EPYC), summing to 7.0 min.", "r²SCAN+U+rVV10 relaxation in a fixed cell, 9 runs (spin-polarised): from 38 s (18 atoms, 30 k-points, 4 steps) to 4.4 min (36 atoms, 6 k-points, cell with vacuum, 6 steps) on 16 vCPUs, summing to 17 min.", "r²SCAN+U+rVV10 single point, 12 runs (spin-polarised): from 10 s (18 atoms, 30 k-points) to 78 s (36 atoms, 6 k-points, cell with vacuum) on 16 vCPUs, summing to 7.7 min.", "r²SCAN+U+rVV10 single point with band energies, 4 runs (spin-polarised): from 10 s (18 atoms, 18 k-points, bands at 1 k-point) to 5.2 min (54 atoms, 6 k-points, bands at 17 k-points, cell with vacuum) on 16 vCPUs, summing to 13 min.", "HSE06 single point with band energies, 2 runs (18 atoms, 18 k-points, bands at 3 k-points, spin-polarised): 69 to 76 s each on 16 vCPUs (Intel Xeon).", "PBEsol+U single point, 2 runs (18 atoms, 8 k-points, spin-polarised): 8 to 12 s each on 4 vCPUs (AMD EPYC).", "PBEsol+U search for the lowest filling of the orbitals (18 atoms, 8 k-points, spin-polarised, light settings): 2.2 min on 4 vCPUs (AMD EPYC).", "HSE06 single point, with its SCF unconverged, 3 runs (36 atoms, 2 k-points, spin-polarised, cell with vacuum): 2.8 to 3.8 min each on 16 vCPUs (Intel Xeon), summing to 10 min.", "HSE06 single point, 3 runs (36 atoms, 2 k-points, spin-polarised, cell with vacuum): 21 to 43 min each on 16 vCPUs (Intel Xeon), summing to 92 min.", "Together these used 40 vCPU-hours.", "These runs were for 3 cuts of its faces together."]}}